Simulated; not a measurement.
{"formula": "Y4Au3Sn", "space_group": "Pmm2", "property": "Bader charges", "method": {"name": "r²SCAN, with Bader's analysis of the density", "program": "our DFT code", "known_error": "In our tests on over 100 crystals, our DFT code's and VASP's mean charges of an element differed by 0.01 e in the median, and by about 0.3 e at most, in perchlorates, where our DFT code's match a calculation with all the electrons."}, "notes": ["Sites are numbered by element in the order of the structure's list, and are given only where an element's atoms differ by 0.05 e or more.", "A Bader charge is not an oxidation state: in a salt it's usually smaller, and in an alloy it also counts how the atoms share the space.", "Our own script averages the atoms' charges, and gives any maximum of the density on a bond between two like atoms of a non-metal or metalloid to those atoms.", "Electrons between the atoms, as in an electride, count as an atom's unless the density has a maximum there.", "The values leave out spin–orbit coupling."], "values": {"mean_charges_e": {"Y": 1.72, "Au": -1.79, "Sn": -1.48}, "charges_of_unlike_sites_e": {"Y1": 1.62, "Y2": 1.75, "Y3": 1.76, "Y4": 1.74, "Au1": -1.8, "Au2": -1.82, "Au3": -1.77}, "mean_basin_volumes_Å3": {"Y": 16.6, "Au": 32.7, "Sn": 34.4}}, "structure": {"cell": {"a": 3.912, "b": 4.56, "c": 11.149}, "sites": [["Y", "1a", 0, 0, 0], ["Y", "1b", 0, 0.5, 0.296], ["Y", "1c", 0.5, 0, 0.5098], ["Y", "1d", 0.5, 0.5, 0.7764], ["Au", "1a", 0, 0, 0.7332], ["Au", "1b", 0, 0.5, 0.5614], ["Au", "1c", 0.5, 0, 0.2391], ["Sn", "1d", 0.5, 0.5, 0.0653]], "relaxed_in": "r²SCAN", "starting_structure": "a calculated one from the Alexandria database"}, "ground_state": {"method": "r²SCAN", "program": "our DFT code", "energy_above_hull_meV_per_atom": 33, "magnetic_order": "none"}, "run_times": {"this_property": ["Our DFT code, r²SCAN single point with Bader charges (8 atoms, 432 k-points): 42 s on 4 vCPUs (AMD EPYC)."]}}